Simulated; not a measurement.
{"formula": "Ag2ZnGa3", "space_group": "C2/m", "property": "plasma frequency and Fermi velocity", "method": {"name": "r²SCAN", "program": "The DFT code and BoltzTraP2 26.3.1", "known_error": "In our tests on 28 metals, its plasma frequencies missed the measured ones by 13% in the median and were mostly too high, most of all in the magnets Fe and FeSn, at 1.7 and 2.6 times the measured."}, "notes": ["BoltzTraP2 interpolated the bands from 13552 irreducible k-points. The sums over the Fermi surface are at 300 K, without spin–orbit coupling. The plasma frequency is Drude's, unscreened. All electrons are taken to have one mean free path λ, which isn't calculated. Correlations that make electrons heavier are left out."], "structure": {"cell": {"a": 5.212, "b": 8.938, "c": 8.799, "beta": 101.57}, "sites": [["Ag", "2a", 0, 0, 0], ["Ag", "2d", 0, 0.5, 0.5], ["Ag", "4g", 0, 0.3347, 0], ["Zn", "4h", 0, 0.1665, 0.5], ["Ga", "4i", 0.2445, 0, 0.7456], ["Ga", "8j", 0.2503, 0.1689, 0.2539]], "relaxed_in": "r²SCAN", "starting_structure": "a calculated one from the Alexandria database"}, "values": {"plasma_frequency_eV": 7.73, "rms_fermi_velocity_1e5_m_per_s": 11.6, "resistivity_times_mean_free_path_1e-16_ohm_m2": 10.1, "lowest_plasma_frequency_eV": 6.52, "highest_plasma_frequency_eV": 8.37, "resistivity_times_mean_free_path_along_best_axis_1e-16_ohm_m2": 8.7, "resistivity_times_mean_free_path_along_worst_axis_1e-16_ohm_m2": 13.6}, "ground_state": {"method": "r²SCAN", "program": "dft", "energy_above_hull_meV_per_atom": 78, "magnetic_order": "none"}, "notes_on_the_results": {"notes": ["The plasma frequency is 8.37 eV along b, 8.16 at 2° from a and 6.52 at 2° from the normal to the ab plane, with a root mean square of 7.73. On their own k-mesh, these sums have 0.28 states per eV and atom at the Fermi level.", "The resistivity times λ is 8.70 × 10⁻¹⁶ Ω m² along b, 9.12 at 2° from a and 13.6 at 2° from the normal to the ab plane, with a harmonic mean of 10.1."]}, "run_times": {"this_property": ["r²SCAN single point with band energies, 27 runs (12 atoms, 288 k-points): from 16 s (bands at 115 k-points) to 55 s (bands at 1,232 k-points) on 16 vCPUs (AMD EPYC), summing to 17 min.", "BoltzTraP2, band interpolation and Boltzmann transport, 4 runs (12 atoms, 8 bands): from 22 s (115 irreducible k-points) to 34 s (2,288 irreducible k-points) on 4 vCPUs (AMD EPYC), summing to 1.7 min.", "BoltzTraP2, band interpolation and Boltzmann transport, 2 runs (12 atoms, 8 bands): 2.7 min (6,314 irreducible k-points) and 8.4 min (13,552 irreducible k-points) on 32 vCPUs (AMD EPYC).", "Together these used 11 vCPU-hours."]}}